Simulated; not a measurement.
{"formula": "BiCdSe2I", "space_group": "C2/m", "property": "orbital make-up of the electronic states", "method": {"name": "r²SCAN+rVV10, with Löwdin's projections of the states", "program": "our DFT code", "known_error": "In our tests on 61 crystals, our DFT code and VASP agreed within 0.05 eV on a centre and 1 point on a share nine times in ten, but another choice of orbitals often changes a share by 10 to 60% of itself, and typically moves a centre by 0.1 eV, or by 0.3 for an early metal's d and 0.7 for a metal's p."}, "notes": ["Our DFT code projects the states on free atoms' orbitals, made orthogonal by Löwdin's method, and our own script averages over energy, so counts and shares are approximate.", "A shell's centre is the mean energy of the middle 80% of its filled states, over all its element's atoms, and its marks are the means around their 10% and 90% points. Its count includes its share of the bonds, so a formally empty shell has one too.", "In our tests against measurement (in arXiv:1505.05245 and arXiv:2007.11150), r²SCAN put the d states of Zn and Cd 1.6 to 3.2 eV too high.", "Energies are from the valence-band top, and states are counted down to −17 eV. A shell may have gaps between its marks, so its centre is a mean and needn't be a level. Weight in a distant band can pull a mark far out, and the centre too.", "The shares of the highest filled and the lowest empty state are means over any states that are degenerate with them. Those within 0.3 eV can differ, since a flatter band nearby can outweigh that state.", "The rest of the states lies in shells that aren't named, such as most elements' outer s, or in no orbital, as between the atoms. Most metals' empty p shells aren't projected on, so their neighbours' counts and shares take in part of that weight.", "These states are calculated without spin–orbit coupling, which would split Bi 6p, I 5p and Se 4p.", "The remaining notes are on the crystal's structure and ground state.", "Without spin–orbit coupling, the gap in r²SCAN+rVV10 of a compound of Pb, Bi or Po can be far wider than the real one, as it is in PbTe and Bi₂Te₃.", "With spin–orbit coupling a gap in r²SCAN+rVV10 is usually too narrow, so it needn't be nearer the real one than the gap without."], "values": {"filled_shells": {"Bi 6s": {"electrons_per_atom": 1.9, "centre_eV": -10.18, "lower_mark_eV": -13.4, "upper_mark_eV": -4.6}, "Bi 6p": {"electrons_per_atom": 2.3, "centre_eV": null, "lower_mark_eV": null, "upper_mark_eV": -1.3}, "Cd 4d": {"electrons_per_atom": 10.0, "centre_eV": -8.01, "lower_mark_eV": -8.2, "upper_mark_eV": -7.9}, "Se 4p": {"electrons_per_atom": 4.7, "centre_eV": -2.08, "lower_mark_eV": -4.8, "upper_mark_eV": -0.4}, "I 5p": {"electrons_per_atom": 5.5, "centre_eV": -1.76, "lower_mark_eV": -3.8, "upper_mark_eV": -0.5}}, "shares_within_0.3_eV_of_the_valence_band_top_percent": {"Se 4p": 65, "I 5p": 28, "Bi 6s": 2, "Cd 4d": 2, "Bi 6p": 1, "the rest": 2}, "shares_within_0.3_eV_of_the_conduction_band_bottom_percent": {"Bi 6p": 54, "Se 4p": 18, "I 5p": 3, "Bi 6s": 1, "the rest": 24}, "shares_of_the_highest_filled_state_percent": {"Se 4p": 81, "I 5p": 10, "Cd 4d": 3, "Bi 6s": 2, "Bi 6p": 2, "the rest": 2}, "shares_of_the_lowest_empty_state_percent": {"Bi 6p": 59, "Se 4p": 10, "I 5p": 4, "Bi 6s": 1, "the rest": 25}}, "structure": {"cell": {"a": 13.636, "b": 4.193, "c": 10.19, "beta": 91.44}, "sites": [["Bi", "4i", 0.2846, 0, 0.1874], ["Cd", "2a", 0, 0, 0], ["Cd", "2c", 0, 0, 0.5], ["Se", "4i", 0.0795, 0, 0.7582], ["Se", "4i", 0.3578, 0, 0.9419], ["I", "4i", 0.3602, 0, 0.5754]], "relaxed_in": "r²SCAN+rVV10", "starting_structure": "a calculated one from the Materials Project"}, "ground_state": {"method": "r²SCAN+rVV10", "program": "our DFT code", "energy_above_hull_meV_per_atom": 3, "magnetic_order": "none"}, "notes_on_the_results": {"notes": ["Part of Bi 6p lies far down, among the s bands, which pull its lower mark down to −10.4 eV, and can pull its centre too, which comes out at −3.45 eV, so neither is given as a value."]}, "run_times": {"this_property": ["Our DFT code, r²SCAN+rVV10 single point with density of states (10 atoms, 108 k-points, 1,176-point k-mesh for the density of states): 48 s on 16 vCPUs (AMD EPYC)."]}}